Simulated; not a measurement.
{"formula": "In5Sn2Bi", "space_group": "Pbam", "property": "orbital make-up of the electronic states", "method": {"name": "r²SCAN, with Löwdin's projections of the states", "program": "our DFT code", "known_error": "In our tests on 61 crystals, our DFT code and VASP agreed within 0.05 eV on a centre and 1 point on a share nine times in ten, but another choice of orbitals often changes a share by 10 to 60% of itself, and typically moves a centre by 0.1 eV, or by 0.3 for an early metal's d and 0.7 for a metal's p."}, "notes": ["Our DFT code projects the states on free atoms' orbitals, made orthogonal by Löwdin's method, and our own script averages over energy, so counts and shares are approximate.", "A shell's centre is the mean energy of the middle 80% of its filled states, over all its element's atoms, and its marks are the means around their 10% and 90% points. Its count includes its share of the bonds, so a formally empty shell has one too.", "Energies are from the Fermi level, and states are counted down to −17 eV. A shell may have gaps between its marks, so its centre is a mean and needn't be a level. Weight in a distant band can pull a mark far out, and the centre too.", "Densities of states are of both spins, and are converged to about 5%, except beside narrow peaks and in dips. Those at the Fermi level are averaged over about 0.1 eV, so beside a steep edge they take in its tail.", "The rest of the states lies in shells that aren't named, such as most elements' outer s, or in no orbital, as between the atoms.", "These states are calculated without spin–orbit coupling, which would split Bi 6p, In 5p and Sn 5p.", "The remaining notes are on the crystal's structure and ground state.", "r²SCAN puts grey tin, the reference for Sn, about 0.1 eV per atom too far below white tin, the metal (against the real difference in Mehl et al., arXiv:2010.07168). So a metal's formation energy can be about 0.1 eV too high for each Sn atom, as our fit to measured intermetallics also finds, with a wide scatter. That changes its energy above the hull only where elemental Sn is a competing phase."], "caution": "The crystal's structure or ground state is in some doubt; see the notes after the results.", "structure": {"cell": {"a": 7.338, "b": 14.038, "c": 4.511}, "sites": [["In", "2a", 0, 0, 0], ["In", "4g", -0.2015, 0.2934, 0], ["In", "4h", 0.3883, 0.8594, 0.5], ["Sn", "4h", 0.4879, 0.6469, 0.5], ["Bi", "2c", 0, 0.5, 0]], "relaxed_in": "r²SCAN", "starting_structure": "a calculated one from the Alexandria database"}, "values": {"filled_shells": {"In 5s": {"electrons_per_atom": 1.4, "centre_eV": -4.62, "lower_mark_eV": -8.2, "upper_mark_eV": -1.1}, "In 5p": {"electrons_per_atom": 1.6, "centre_eV": null, "lower_mark_eV": null, "upper_mark_eV": -0.6}, "Sn 5s": {"electrons_per_atom": 1.4, "centre_eV": -6.9, "lower_mark_eV": -9.2, "upper_mark_eV": -2.4}, "Sn 5p": {"electrons_per_atom": 2.5, "centre_eV": -2.85, "lower_mark_eV": -6.5, "upper_mark_eV": -0.5}, "Bi 6s": {"electrons_per_atom": 1.7, "centre_eV": -10.7, "lower_mark_eV": -11.5, "upper_mark_eV": -5.0}, "Bi 6p": {"electrons_per_atom": 3.2, "centre_eV": -2.53, "lower_mark_eV": -5.9, "upper_mark_eV": -0.5}}, "states_at_the_fermi_level_per_eV_per_atom": 0.41, "mean_states_per_eV_per_atom_in_ranges_from_the_fermi_level": {"−1.5 to 0 eV": 0.52, "−0.3 to 0 eV": 0.46, "0 to 0.3 eV": 0.39, "0 to 1.5 eV": 0.41}, "shares_at_the_fermi_level_percent": {"In 5p": 36, "Sn 5p": 28, "In 5s": 19, "Bi 6p": 11, "Sn 5s": 3, "Bi 6s": 1, "the rest": 2}, "states_at_the_fermi_level_per_eV_per_atom_of_its_element": {"In 5s": 0.12, "In 5p": 0.24, "Sn 5s": 0.052, "Sn 5p": 0.46, "Bi 6s": 0.042, "Bi 6p": 0.36}}, "ground_state": {"method": "r²SCAN", "program": "our DFT code", "energy_above_hull_meV_per_atom": 86, "magnetic_order": "none"}, "notes_on_the_results": {"notes": ["Part of In 5p lies far down, among the s bands, which pull its lower mark down to −9.2 eV, and can pull its centre too, which comes out at −3.59 eV, so neither is given as a value.", "Within 1.5 eV of the Fermi level the density of states, per eV and atom and averaged over about 0.1 eV, is highest (0.58) at −1.30 eV. Within 1.5 eV of the Fermi level it is lowest (0.38) at +0.20 eV.", "The remaining notes are on the crystal's structure and ground state.", "The crystal's relaxation moved far from the starting structure."]}, "run_times": {"this_property": ["Our DFT code, r²SCAN single point with density of states (16 atoms, 120 k-points, 675-point k-mesh for the density of states): 82 s on 16 vCPUs (Intel Xeon)."]}}